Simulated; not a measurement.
{"formula": "Er3CuGeS7", "space_group": "P6_3", "property": "refractive index and optical absorption", "method": {"name": "r²SCAN by independent particles, moved to HSE06's gap, without excitons, local fields, phonons or spin–orbit coupling", "program": "our DFT code"}, "notes": ["The 4f electrons of Er are held in the core, so every transition from or to them is missing, and the real crystal can absorb light below these onsets.", "The onsets share the error of HSE06's gap. In our tests on 80 compounds of Cu or Ag, HSE06 missed the measured gap by 0.35 eV on average, and was usually too narrow.", "Coordinates of k are in the reciprocal axes of the conventional cell.", "The remaining notes are on the crystal's structure and ground state.", "Er is calculated as trivalent, with its 4f electrons held in the core, so their moment and levels are left out. Its PAW file is pslibrary's, regenerated with an added f projector that was set by agreement with VASP.", "r²SCAN puts Cu's and Ag's filled d levels too high, so such a compound's gap is typically 0.6 to 1.1 eV too narrow, and can close."], "values": {"refractive_index_at_long_wavelengths": 2.6, "electronic_permittivity": 6.76, "refractive_index_at_589_nm": 2.75, "refractive_index_at_589_nm_by_polarisation": {"across c": 2.77, "along c": 2.72}, "birefringence_at_long_wavelengths": 0.037, "birefringence_at_589_nm": 0.054, "abbe_number": 13, "onset_of_direct_absorption_at_1_per_μm_eV": 3.05, "onset_above_band_gap_eV": 0.29, "onset_of_direct_absorption_at_10_per_μm_eV": 3.57, "direct_absorption_at_589_nm_per_μm": 0, "efficiency_of_an_ideal_solar_cell_0.5_μm_thick_by_direct_absorption_percent": 3.9}, "structure": {"cell": {"a": 9.706, "c": 5.886}, "sites": [["Er", "6c", 0.1407, 0.3593, 0], ["Cu", "2a", 0, 0, 0.086], ["Ge", "2b", "1/3", "2/3", 0.4199], ["S", "2b", "1/3", "2/3", 0.7938], ["S", "6c", 0.0961, 0.5735, 0.2586], ["S", "6c", 0.1068, 0.2609, 0.5589]], "relaxed_in": "r²SCAN", "starting_structure": "a calculated one from the Materials Project"}, "ground_state": {"method": "r²SCAN", "program": "our DFT code", "energy_above_hull_meV_per_atom": 0, "magnetic_order_without_4f_moments": "none"}, "notes_on_the_results": {"notes": ["Every transition is moved up by 0.72 eV, which makes the least direct gap 2.76 eV, as in HSE06. That is also its band gap.", "The transition across r²SCAN's least direct gap, at a point near k = (0, 0, 0.33), is forbidden or nearly so: its Kane energy 2|p|²/m is under 0.01 eV. The first transition at that point whose mean Kane energy is 1 eV or more lies 1.45 eV higher.", "Some polarisation reaches 1 per μm at 3.01 eV, and at 3.27 eV all of them do, a spread of 0.27 eV. By axis, it is first reached at 3.01 eV across c and 3.27 eV along c.", "Up to 10 eV, the mean ε₂, smoothed, has peaks of 8.9 at 4.7 eV and 10 at 6.8 eV.", "Sunlight (AM1.5G) offers 3.4 mA/cm² above the band gap of 2.76 eV, of which a film 500 nm thick on a mirror, with no reflection at its front, absorbs 1.7. With only the radiative loss of a perfect absorber with that gap, a film's efficiency would be 3.9%."], "on_the_method": {"known_error": "We have no test with 4f electrons held in the core, and in our tests on 54 other crystals with direct gaps over 1.2 eV, it missed the refractive index measured below the gap by 3% on average."}}, "run_times": {"this_property": ["Our DFT code, HSE06 single point with band energies (24 atoms, 36 k-points, bands at 4 k-points): 7.0 min on 16 vCPUs (AMD EPYC).", "Our DFT code, r²SCAN single point with independent-particle optics, 2 runs (24 atoms, 45 k-points): 48 s (1 k-point for the optics, 69 empty bands) and 14 min (123 empty bands) on 4 vCPUs (AMD EPYC).", "Together these used 2.9 vCPU-hours."]}}